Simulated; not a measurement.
{"formula": "CaMg3Zn3", "space_group": "P6_3/m", "property": "plasma frequency and Fermi velocity", "method": {"name": "r²SCAN", "program": "The DFT code and BoltzTraP2 26.3.1", "known_error": "In our tests on 28 metals, its plasma frequencies missed the measured ones by 13% in the median and were mostly too high, most of all in the magnets Fe and FeSn, at 1.7 and 2.6 times the measured."}, "notes": ["BoltzTraP2 interpolated the bands from 1722 irreducible k-points. The sums over the Fermi surface are at 300 K, without spin–orbit coupling. The plasma frequency is Drude's, unscreened. All electrons are taken to have one mean free path λ, which isn't calculated. Correlations that make electrons heavier are left out."], "structure": {"cell": {"a": 8.478, "c": 4.608}, "sites": [["Ca", "2c", "1/3", "2/3", 0.25], ["Mg", "6h", 0.2547, 0.0239, 0.25], ["Zn", "6h", 0.4696, 0.4008, 0.25]], "relaxed_in": "r²SCAN", "starting_structure": "a calculated one from the Alexandria database"}, "values": {"plasma_frequency_eV": 4.32, "rms_fermi_velocity_1e5_m_per_s": 5.96, "resistivity_times_mean_free_path_1e-16_ohm_m2": 17.1, "lowest_plasma_frequency_eV": 4.13, "highest_plasma_frequency_eV": 4.41, "resistivity_times_mean_free_path_along_best_axis_1e-16_ohm_m2": 17.1, "resistivity_times_mean_free_path_along_worst_axis_1e-16_ohm_m2": 17.2}, "ground_state": {"method": "r²SCAN", "program": "dft", "energy_above_hull_meV_per_atom": 65, "magnetic_order": "none"}, "notes_on_the_results": {"notes": ["The plasma frequency is 4.41 eV in the ab plane and 4.13 along c, with a root mean square of 4.32. On their own k-mesh, these sums have 0.41 states per eV and atom at the Fermi level.", "The resistivity times λ is 17.1 × 10⁻¹⁶ Ω m² in the ab plane and 17.2 along c, with a harmonic mean of 17.1."]}, "run_times": {"this_property": ["r²SCAN single point with band energies, 9 runs (14 atoms, 225 k-points): from 7 s (bands at 48 k-points) to 57 s (bands at 1,722 k-points) on 16 vCPUs (AMD EPYC), summing to 3.1 min.", "BoltzTraP2, band interpolation and Boltzmann transport, 5 runs (14 atoms, 10 bands): from 7 s (48 irreducible k-points) to 25 s (1,722 irreducible k-points) on 4 vCPUs (AMD EPYC), summing to 61 s.", "Together these used 54 vCPU-minutes."]}}